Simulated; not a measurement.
{"formula": "Nb3Se4S2", "space_group": "P3m1", "property": "orbital make-up of the electronic states", "method": {"name": "r²SCAN+rVV10, with Löwdin's projections of the states", "program": "our DFT code", "known_error": "In our tests on 61 crystals, our DFT code and VASP agreed within 0.05 eV on a centre and 1 point on a share nine times in ten, but another choice of orbitals often changes a share by 10 to 60% of itself, and typically moves a centre by 0.1 eV, or by 0.3 for an early metal's d and 0.7 for a metal's p."}, "notes": ["Our DFT code projects the states on free atoms' orbitals, made orthogonal by Löwdin's method, and our own script averages over energy, so counts and shares are approximate.", "A shell's centre is the mean energy of the middle 80% of its filled states, over all its element's atoms, and its marks are the means around their 10% and 90% points. Its count includes its share of the bonds, so a formally empty shell has one too.", "Energies are from the Fermi level, and states are counted down to −17 eV. A shell may have gaps between its marks, so its centre is a mean and needn't be a level. Weight in a distant band can pull a mark far out, and the centre too.", "Densities of states are of both spins, and are converged to about 5%, except beside narrow peaks and in dips. Those at the Fermi level are averaged over about 0.1 eV, so beside a steep edge they take in its tail.", "The rest of the states lies in shells that aren't named, such as most elements' outer s, or in no orbital, as between the atoms. Most metals' empty p shells aren't projected on, so their neighbours' counts and shares take in part of that weight.", "These states are calculated without spin–orbit coupling, which would split Se 4p.", "The remaining notes are on the crystal's structure and ground state.", "r²SCAN+rVV10 can give a metal moments that are too large, or that the real one lacks, and can choose the wrong order."], "caution": "The crystal's structure or ground state is in some doubt; see the notes after the results.", "structure": {"cell": {"a": 3.426, "c": 19.647}, "sites": [["Nb", "1a", 0, 0, 0], ["Nb", "1a", 0, 0, 0.3461], ["Nb", "1b", "1/3", "2/3", 0.6673], ["Se", "1a", 0, 0, 0.5817], ["Se", "1a", 0, 0, 0.753], ["Se", "1b", "1/3", "2/3", 0.0856], ["Se", "1b", "1/3", "2/3", 0.9142], ["S", "1b", "1/3", "2/3", 0.2682], ["S", "1b", "1/3", "2/3", 0.4241]], "relaxed_in": "r²SCAN+rVV10", "starting_structure": "a calculated one from the Alexandria database"}, "values": {"filled_shells": {"Nb 4d": {"electrons_per_atom": 4.0, "centre_eV": null, "lower_mark_eV": null, "upper_mark_eV": -0.6}, "Se 4p": {"electrons_per_atom": 4.3, "centre_eV": -2.92, "lower_mark_eV": -4.9, "upper_mark_eV": -1.1}, "S 3p": {"electrons_per_atom": 4.4, "centre_eV": -3.19, "lower_mark_eV": -5.1, "upper_mark_eV": -1.3}}, "states_at_the_fermi_level_per_eV_per_atom": 0.37, "mean_states_per_eV_per_atom_in_ranges_from_the_fermi_level": {"−1.5 to 0 eV": 0.56, "−0.3 to 0 eV": 0.23, "0 to 0.3 eV": 0.51, "0 to 1.5 eV": 0.22}, "shares_at_the_fermi_level_percent": {"Nb 4d": 75, "S 3p": 10, "Se 4p": 9, "the rest": 5}, "states_at_the_fermi_level_per_eV_per_atom_of_its_element": {"Nb 4d": 0.83, "Se 4p": 0.077, "S 3p": 0.17}}, "ground_state": {"method": "r²SCAN+rVV10", "program": "our DFT code", "energy_above_hull_meV_per_atom": 26, "magnetic_order": "ferromagnetic", "kind_of_order_is_decided_in_this_method": false}, "notes_on_the_results": {"notes": ["Part of Nb 4d lies far down, among the s bands, which pull its lower mark down to −8.5 eV, and can pull its centre too, which comes out at −2.99 eV, so neither is given as a value.", "Within 1.5 eV of the Fermi level the density of states, per eV and atom and averaged over about 0.1 eV, is highest (1.10) at the lower end of that range. Within 1.5 eV of the Fermi level it is lowest (0.035) at +1.20 eV.", "The remaining notes are on the crystal's structure and ground state.", "The magnetic order is undecided, since the lowest states are too close to rank with confidence."]}, "run_times": {"this_property": ["Our DFT code, r²SCAN+rVV10 single point with density of states (9 atoms, 432 k-points, 1,936-point k-mesh for the density of states, spin-polarised): 74 s on 16 vCPUs (AMD EPYC)."]}}